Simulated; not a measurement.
{"formula": "K6NbP4", "space_group": "P6_3mc", "property": "plasma frequency and Fermi velocity", "method": {"name": "r²SCAN+rVV10", "program": "The DFT code and BoltzTraP2 26.3.1", "known_error": "In our tests on 28 metals, its plasma frequencies missed the measured ones by 13% in the median and were mostly too high, most of all in the magnets Fe and FeSn, at 1.7 and 2.6 times the measured."}, "notes": ["BoltzTraP2 interpolated the bands from 1190 irreducible k-points. The sums over the Fermi surface are at 300 K, without spin–orbit coupling. The plasma frequency is Drude's, unscreened. All electrons are taken to have one mean free path λ, which isn't calculated. Correlations that make electrons heavier are left out.", "These are the figures of the magnetic order that is given, and can change much with that order.", "The remaining notes are on the crystal's structure and ground state.", "r²SCAN+rVV10 can give a metal moments that are too large, or that the real one lacks, and can choose the wrong order."], "values": {"plasma_frequency_eV": 0.47, "rms_fermi_velocity_1e5_m_per_s": 0.51, "resistivity_times_mean_free_path_1e-16_ohm_m2": 131, "lowest_plasma_frequency_eV": 0.39, "highest_plasma_frequency_eV": 0.6, "resistivity_times_mean_free_path_along_best_axis_1e-16_ohm_m2": 81.0, "resistivity_times_mean_free_path_along_worst_axis_1e-16_ohm_m2": 189, "spin_polarisation_of_current_percent": -100}, "structure": {"cell": {"a": 10.13, "c": 7.939}, "sites": [["K", "6c", 0.1444, 0.8556, 0], ["K", "6c", 0.4685, 0.5315, 0.3132], ["Nb", "2b", "1/3", "2/3", 0.7031], ["P", "2b", "1/3", "2/3", 0.0031], ["P", "6c", 0.2026, 0.7974, 0.6113]], "relaxed_in": "r²SCAN+rVV10", "starting_structure": "a calculated one from the Alexandria database"}, "ground_state": {"method": "r²SCAN+rVV10", "program": "dft", "energy_above_hull_meV_per_atom": 38, "magnetic_order": "ferromagnetic"}, "notes_on_the_results": {"notes": ["The plasma frequency is 0.39 eV in the ab plane and 0.60 along c, with a root mean square of 0.47.", "The resistivity times λ is 189 × 10⁻¹⁶ Ω m² in the ab plane and 81.0 along c, with a harmonic mean of 131.", "The mean plasma frequency is 0.01 eV for the majority spin and 0.47 eV for the minority spin, which add in squares. In these sums the two spins have 0.00 and 1.06 states per eV and atom. With one relaxation time, the current's spin polarisation is 100%, in favour of the minority spin.", "The remaining notes are on the crystal's structure and ground state.", "The ground state's Fermi level lies less than 0.1 eV below a gap of about 1.4 eV, with 2 holes between them for every 22 atoms."]}, "run_times": {"this_property": ["r²SCAN+rVV10 single point with band energies, 12 runs (22 atoms, 252 k-points, spin-polarised): from 60 s (bands at 189 k-points) to 6.3 min (bands at 595 k-points) on 16 vCPUs, summing to 43 min.", "BoltzTraP2, band interpolation and Boltzmann transport, 6 runs (22 atoms, 12 bands): from 2 s (20 irreducible k-points) to 17 s (1,190 irreducible k-points) on 4 vCPUs (AMD EPYC), summing to 30 s.", "Together these used 11 vCPU-hours."]}}